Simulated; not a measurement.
{"formula": "Be", "space_group": "P6_3/mmc", "property": "relaxed structure and ground state", "method": {"name": "AM05", "program": "VASP 6.6.1", "in_general": "The crystal is relaxed with density functional theory in VASP, a plane-wave PAW code, using AM05, a GGA functional, with spin. DFT starts from a learned potential's guess (PET-MAD or PET-OMat) where that lies near the starting structure, and from the starting structure too where the guess goes far. A few collinear magnetic orders are tried wherever a moment survives, and the relaxation keeps the starting symmetry unless such an order lowers it. All this is at 0 K, for perfectly ordered crystals, without zero-point energy, spin–orbit coupling, a Hubbard U or long-range dispersion forces. VASP gives the energies, forces and stresses, and our own optimiser moves the atoms and the cell, with the stress corrected for the finite cutoff."}, "values": {"volume_Å3_per_atom": 7.88, "density_g_per_cm3": 1.9, "formation_energy_eV_per_atom": 0.0, "band_gap_eV": 0.0, "magnetic_order": "none"}, "structure": {"cell": {"a": 2.261, "c": 3.562}, "sites": [["Be", "2c", "1/3", "2/3", 0.25]], "relaxed_in": "AM05", "starting_structure": "a measured one from the Crystallography Open Database", "before_relaxation": {"space_group": "P6_3/mmc", "cell": {"a": 2.285, "c": 3.584}, "sites": [["Be", "2c", "1/3", "2/3", 0.25]]}}, "measured": ["Measured at an unlisted temperature: a = 2.285 Å and c = 3.584 Å (Acta Crystallographica, Section B 40, 169, 1984; COD 9017314). The relaxed volume is 2.7% smaller."], "notes_on_the_results": {"notes": ["Relaxed Be: space group P6_3/mmc, 2 atoms in the primitive cell, 7.88 Å³ per atom, 1.90 g/cm³", "Neighbours: Be has 12 Be (6 at 2.21 and 6 at 2.26 Å) [anticuboctahedron].", "Formation energy: 0.000 eV per atom, from hcp Be (space group P6_3/mmc).", "Magnetism: no moments survive from a start with parallel spins.", "Band gap (AM05): none, so it is a metal. Its electrons could fill whole bands, but these overlap the next by at least 1.85 eV. The density of states at the Fermi level, averaged over about 0.1 eV, is 0.06 per eV per atom."]}, "run_times": {"this_calculation": ["VASP, AM05 single point (2 atoms, 320 k-points, spin-polarised, light settings): 4 s on 16 vCPUs (AMD EPYC).", "The learned potential PET-OMat, finite-difference Hessian to precondition DFT's relaxation, 2 runs (2 atoms): 7 s each on 4 vCPUs (Intel Xeon).", "VASP, AM05 relaxation, 2 runs (2 atoms, 4 steps): 16 s (3,564 k-points) and 17 s (7,935 k-points) on 16 vCPUs.", "VASP, AM05 single point with band energies (2 atoms, 3,179 k-points, bands at 472 k-points): 8 s on 16 vCPUs (AMD EPYC).", "Together these used 13 vCPU-minutes."]}}